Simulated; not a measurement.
{"material": "amorphous Mg₀.₆Hf₀.₄O₁.₄ on 4H-SiC", "family": "amorphous insulators on GaN and silicon carbide", "design": {"channel": "4H-SiC", "host": "Mg", "guest": "Hf", "share": 0.4, "nitrogen": 0}, "what": "one periodic stack of amorphous Mg₀.₆Hf₀.₄O₁.₄ and 4H-SiC(0001), with two interfaces", "formula": "Hf18Mg27C120H24O75Si120", "method": "Quenched from the melt with the learned potential PET-MAD, and partly relaxed in r²SCAN with the channel's inner planes held. The barriers use this stack's line-up, HSE06 edges for the channel, and dielectric-dependent PBE0 edges for the vibrating glass. The channel is two mirrored halves, whose backs are capped with hydrogen and face each other across a gap.", "check_against_measurements": {"summary": "Barriers for holes were compared with 18 photoemission values from three groups, mostly of simple oxides on GaN. A change of insulator within one group's values was 0.63 eV off, against 1.03 eV for predicting no change, but among the metal oxides alone it was hardly better than predicting no change. Barriers for electrons failed the same check (1.6 eV off, no better than no change), and oxynitrides, the interface's own dipole and the other properties are unchecked.", "properties": {"barrier for holes": {"bar": "missed, with an error in a change of 0.63 eV, where 0.5 was allowed and predicting no change gives 1.03", "least_change_taken_as_resolved": "0.65 eV"}}, "failed": {"barrier for electrons": "an error in a change of 1.63 eV, against a bar of 0.50 and 1.60 for predicting no change"}}, "caveats": ["The hybrid's gaps of these glasses can miss those of real films by about 2 eV either way. Silica's is 9.9 eV against a measured 8.9 (Afanas'ev and Stesmans, 2000), and MgO's barriers on GaN are 2.3 eV for holes and 0.1 for electrons, against a measured 1.2 and 2.8 (Supardan and colleagues, 2019)."], "why_null": "On GaN, this method put the conduction edge about 3 eV too low for MgO, and 1.5 eV too high for an oxide of Al and Ti, so it gives no barrier for electrons for insulators like those.", "caution": "Some of these results are doubtful; see the notes after them.", "quench_ps": 14.1, "barriers_ev": {"electrons": null, "holes": 1.979}, "r2scan_gap_at_one_k_point_ev": 2.198, "largest_force_left_ev_angstrom": 0.069, "structure_from_learned_potential": {"lattice_angstrom": [[9.228, 5.328, 0.0], [-9.228, 5.328, 0.0], [0.0, 0.0, 43.306]], "sites_fractional": [["Si", 1.0, 0.4996, 0.6332], ["Si", 0.1665, 0.832, 0.6335], ["Si", 0.0006, 0.9995, 0.6329], ["Si", 0.1663, 0.3324, 0.6317], ["Si", 0.3337, 0.6661, 0.6316], ["Si", 0.3336, 0.1661, 0.6327], ["Si", 0.501, 0.4987, 0.6322], ["Si", 0.6672, 0.8332, 0.6313], ["Si", 0.4997, 0.9993, 0.6318], ["Si", 0.6661, 0.3319, 0.6326], ["Si", 0.8337, 0.6654, 0.6334], ["Si", 0.833, 0.1659, 0.6328], ["C", 0.1666, 0.6658, 0.6187], ["C", 0.3327, 0.9989, 0.6186], ["C", 0.167, 0.1661, 0.6183], ["C", 0.3342, 0.4994, 0.6182], ["C", 0.4997, 0.8329, 0.6178], ["C", 0.5001, 0.3324, 0.6182], ["C", 0.6673, 0.6657, 0.6185], ["C", 0.8344, 0.0002, 0.6183], ["C", 0.6664, 0.1656, 0.6183], ["C", 0.8334, 0.499, 0.6187], ["C", 0.0003, 0.8323, 0.6189], ["C", 0.9996, 0.333, 0.6186], ["Si", 0.1664, 0.6665, 0.5747], ["Si", 0.3329, 0.9996, 0.5746], ["Si", 0.1666, 0.1664, 0.5745], ["Si", 0.3336, 0.4999, 0.5744], ["Si", 0.4999, 0.8335, 0.5742], ["Si", 0.5, 0.3331, 0.5745], ["Si", 0.667, 0.6664, 0.5746], ["Si", 0.8338, 0.0003, 0.5745], ["Si", 0.6666, 0.1666, 0.5745], ["Si", 0.8333, 0.4999, 0.5748], ["Si", 1.0, 0.833, 0.5749], ["Si", 0.9997, 0.3333, 0.5746], ["C", 0.1667, 0.5, 0.5602], ["C", 0.3333, 0.8333, 0.5602], ["C", 0.1667, 1.0, 0.5602], ["C", 0.3333, 0.3333, 0.5602], ["C", 0.5, 0.6667, 0.5602], ["C", 0.5, 0.1667, 0.5602], ["C", 0.6667, 0.5, 0.5602], ["C", 0.8333, 0.8333, 0.5602], ["C", 0.6667, 1.0, 0.5602], ["C", 0.8333, 0.3333, 0.5602], ["C", 0.0, 0.6667, 0.5602], ["C", 0.0, 0.1667, 0.5602], ["Si", 0.1667, 0.5, 0.5165], ["Si", 0.3333, 0.8333, 0.5165], ["Si", 0.1667, 1.0, 0.5165], ["Si", 0.3333, 0.3333, 0.5165], ["Si", 0.5, 0.6667, 0.5165], ["Si", 0.5, 0.1667, 0.5165], ["Si", 0.6667, 0.5, 0.5165], ["Si", 0.8333, 0.8333, 0.5165], ["Si", 0.6667, 1.0, 0.5165], ["Si", 0.8333, 0.3333, 0.5165], ["Si", 0.0, 0.6667, 0.5165], ["Si", 0.0, 0.1667, 0.5165], ["C", 0.1667, 0.6667, 0.502], ["C", 0.3333, 0.0, 0.502], ["C", 0.1667, 0.1667, 0.502], ["C", 0.3333, 0.5, 0.502], ["C", 0.5, 0.8333, 0.502], ["C", 0.5, 0.3333, 0.502], ["C", 0.6667, 0.6667, 0.502], ["C", 0.8333, 0.0, 0.502], ["C", 0.6667, 0.1667, 0.502], ["C", 0.8333, 0.5, 0.502], ["C", 0.0, 0.8333, 0.502], ["C", 0.0, 0.3333, 0.502], ["Si", 0.1667, 0.6667, 0.4584], ["Si", 0.3333, 0.0, 0.4584], ["Si", 0.1667, 0.1667, 0.4584], ["Si", 0.3333, 0.5, 0.4584], ["Si", 0.5, 0.8333, 0.4584], ["Si", 0.5, 0.3333, 0.4584], ["Si", 0.6667, 0.6667, 0.4584], ["Si", 0.8333, 0.0, 0.4584], ["Si", 0.6667, 0.1667, 0.4584], ["Si", 0.8333, 0.5, 0.4584], ["Si", 0.0, 0.8333, 0.4584], ["Si", 0.0, 0.3333, 0.4584], ["C", 1.0, 0.5, 0.444], ["C", 0.1667, 0.8333, 0.444], ["C", 0.0, 0.0, 0.444], ["C", 0.1667, 0.3333, 0.444], ["C", 0.3333, 0.6667, 0.444], ["C", 0.3333, 0.1667, 0.444], ["C", 0.5, 0.5, 0.444], ["C", 0.6667, 0.8333, 0.444], ["C", 0.5, 1.0, 0.444], ["C", 0.6667, 0.3333, 0.444], ["C", 0.8333, 0.6667, 0.444], ["C", 0.8333, 0.1667, 0.444], ["Si", 1.0, 0.5, 0.4002], ["Si", 0.1667, 0.8333, 0.4002], ["Si", 0.0, 0.0, 0.4002], ["Si", 0.1667, 0.3333, 0.4002], ["Si", 0.3333, 0.6667, 0.4002], ["Si", 0.3333, 0.1667, 0.4002], ["Si", 0.5, 0.5, 0.4002], ["Si", 0.6667, 0.8333, 0.4002], ["Si", 0.5, 1.0, 0.4002], ["Si", 0.6667, 0.3333, 0.4002], ["Si", 0.8333, 0.6667, 0.4002], ["Si", 0.8333, 0.1667, 0.4002], ["C", 0.1667, 0.6667, 0.3857], ["C", 0.3333, 0.0, 0.3857], ["C", 0.1667, 0.1667, 0.3857], ["C", 0.3333, 0.5, 0.3857], ["C", 0.5, 0.8333, 0.3857], ["C", 0.5, 0.3333, 0.3857], ["C", 0.6667, 0.6667, 0.3857], ["C", 0.8333, 0.0, 0.3857], ["C", 0.6667, 0.1667, 0.3857], ["C", 0.8333, 0.5, 0.3857], ["C", 0.0, 0.8333, 0.3857], ["C", 0.0, 0.3333, 0.3857], ["H", 0.1667, 0.6667, 0.361], ["H", 0.3333, 0.0, 0.361], ["H", 0.1667, 0.1667, 0.361], ["H", 0.3333, 0.5, 0.361], ["H", 0.5, 0.8333, 0.361], ["H", 0.5, 0.3333, 0.361], ["H", 0.6667, 0.6667, 0.361], ["H", 0.8333, 0.0, 0.361], ["H", 0.6667, 0.1667, 0.361], ["H", 0.8333, 0.5, 0.361], ["H", 0.0, 0.8333, 0.361], ["H", 0.0, 0.3333, 0.361], ["Si", 0.0015, 0.502, 0.0], ["Si", 0.1699, 0.8355, 0.0016], ["Si", 0.0011, 0.0028, 0.9999], ["Si", 0.1728, 0.3359, 0.0001], ["Si", 0.3323, 0.6689, 0.9985], ["Si", 0.3371, 0.1712, 0.9998], ["Si", 0.5035, 0.5111, 0.0007], ["Si", 0.6684, 0.837, 0.9979], ["Si", 0.5025, 0.0053, 0.9985], ["Si", 0.6681, 0.3421, 0.0003], ["Si", 0.8402, 0.6734, 0.9984], ["Si", 0.8341, 0.1688, 0.9992], ["C", 0.1679, 0.668, 0.0149], ["C", 0.337, 0.0043, 0.0143], ["C", 0.1682, 0.1678, 0.0141], ["C", 0.3345, 0.5048, 0.0148], ["C", 0.5015, 0.8362, 0.0126], ["C", 0.5013, 0.3403, 0.0145], ["C", 0.6729, 0.6741, 0.0136], ["C", 0.8336, 0.0023, 0.0135], ["C", 0.6688, 0.1721, 0.0135], ["C", 0.8363, 0.5054, 0.0141], ["C", 0.0031, 0.838, 0.0145], ["C", 0.0024, 0.3337, 0.0136], ["Si", 0.167, 0.6666, 0.0583], ["Si", 0.3343, 0.001, 0.058], ["Si", 0.1668, 0.1667, 0.058], ["Si", 0.3333, 0.501, 0.0582], ["Si", 0.5002, 0.8336, 0.0573], ["Si", 0.5002, 0.3346, 0.0581], ["Si", 0.668, 0.6683, 0.0577], ["Si", 0.833, 0.0001, 0.0578], ["Si", 0.6669, 0.1675, 0.0577], ["Si", 0.8339, 0.5012, 0.0579], ["Si", 0.0001, 0.834, 0.0581], ["Si", 0.0003, 0.3332, 0.0578], ["C", 0.1667, 0.5, 0.0726], ["C", 0.3333, 0.8333, 0.0726], ["C", 0.1667, 1.0, 0.0726], ["C", 0.3333, 0.3333, 0.0726], ["C", 0.5, 0.6667, 0.0726], ["C", 0.5, 0.1667, 0.0726], ["C", 0.6667, 0.5, 0.0726], ["C", 0.8333, 0.8333, 0.0726], ["C", 0.6667, 1.0, 0.0726], ["C", 0.8333, 0.3333, 0.0726], ["C", 0.0, 0.6667, 0.0726], ["C", 0.0, 0.1667, 0.0726], ["Si", 0.1667, 0.5, 0.1163], ["Si", 0.3333, 0.8333, 0.1163], ["Si", 0.1667, 1.0, 0.1163], ["Si", 0.3333, 0.3333, 0.1163], ["Si", 0.5, 0.6667, 0.1163], ["Si", 0.5, 0.1667, 0.1163], ["Si", 0.6667, 0.5, 0.1163], ["Si", 0.8333, 0.8333, 0.1163], ["Si", 0.6667, 1.0, 0.1163], ["Si", 0.8333, 0.3333, 0.1163], ["Si", 0.0, 0.6667, 0.1163], ["Si", 0.0, 0.1667, 0.1163], ["C", 0.1667, 0.6667, 0.1308], ["C", 0.3333, 0.0, 0.1308], ["C", 0.1667, 0.1667, 0.1308], ["C", 0.3333, 0.5, 0.1308], ["C", 0.5, 0.8333, 0.1308], ["C", 0.5, 0.3333, 0.1308], ["C", 0.6667, 0.6667, 0.1308], ["C", 0.8333, 0.0, 0.1308], ["C", 0.6667, 0.1667, 0.1308], ["C", 0.8333, 0.5, 0.1308], ["C", 0.0, 0.8333, 0.1308], ["C", 0.0, 0.3333, 0.1308], ["Si", 0.1667, 0.6667, 0.1744], ["Si", 0.3333, 0.0, 0.1744], ["Si", 0.1667, 0.1667, 0.1744], ["Si", 0.3333, 0.5, 0.1744], ["Si", 0.5, 0.8333, 0.1744], ["Si", 0.5, 0.3333, 0.1744], ["Si", 0.6667, 0.6667, 0.1744], ["Si", 0.8333, 0.0, 0.1744], ["Si", 0.6667, 0.1667, 0.1744], ["Si", 0.8333, 0.5, 0.1744], ["Si", 0.0, 0.8333, 0.1744], ["Si", 0.0, 0.3333, 0.1744], ["C", 1.0, 0.5, 0.1888], ["C", 0.1667, 0.8333, 0.1888], ["C", 0.0, 0.0, 0.1888], ["C", 0.1667, 0.3333, 0.1888], ["C", 0.3333, 0.6667, 0.1888], ["C", 0.3333, 0.1667, 0.1888], ["C", 0.5, 0.5, 0.1888], ["C", 0.6667, 0.8333, 0.1888], ["C", 0.5, 1.0, 0.1888], ["C", 0.6667, 0.3333, 0.1888], ["C", 0.8333, 0.6667, 0.1888], ["C", 0.8333, 0.1667, 0.1888], ["Si", 1.0, 0.5, 0.2326], ["Si", 0.1667, 0.8333, 0.2326], ["Si", 0.0, 0.0, 0.2326], ["Si", 0.1667, 0.3333, 0.2326], ["Si", 0.3333, 0.6667, 0.2326], ["Si", 0.3333, 0.1667, 0.2326], ["Si", 0.5, 0.5, 0.2326], ["Si", 0.6667, 0.8333, 0.2326], ["Si", 0.5, 1.0, 0.2326], ["Si", 0.6667, 0.3333, 0.2326], ["Si", 0.8333, 0.6667, 0.2326], ["Si", 0.8333, 0.1667, 0.2326], ["C", 0.1667, 0.6667, 0.2471], ["C", 0.3333, 0.0, 0.2471], ["C", 0.1667, 0.1667, 0.2471], ["C", 0.3333, 0.5, 0.2471], ["C", 0.5, 0.8333, 0.2471], ["C", 0.5, 0.3333, 0.2471], ["C", 0.6667, 0.6667, 0.2471], ["C", 0.8333, 0.0, 0.2471], ["C", 0.6667, 0.1667, 0.2471], ["C", 0.8333, 0.5, 0.2471], ["C", 0.0, 0.8333, 0.2471], ["C", 0.0, 0.3333, 0.2471], ["H", 0.1667, 0.6667, 0.2718], ["H", 0.3333, 0.0, 0.2718], ["H", 0.1667, 0.1667, 0.2718], ["H", 0.3333, 0.5, 0.2718], ["H", 0.5, 0.8333, 0.2718], ["H", 0.5, 0.3333, 0.2718], ["H", 0.6667, 0.6667, 0.2718], ["H", 0.8333, 0.0, 0.2718], ["H", 0.6667, 0.1667, 0.2718], ["H", 0.8333, 0.5, 0.2718], ["H", 0.0, 0.8333, 0.2718], ["H", 0.0, 0.3333, 0.2718], ["Hf", 0.523, 0.733, 0.8243], ["Mg", 0.883, 0.2985, 0.879], ["O", 0.6247, 0.9521, 0.8357], ["O", 0.3123, 0.6821, 0.8324], ["O", 0.6608, 0.4736, 0.7232], ["O", 0.9916, 0.9966, 0.9611], ["O", 0.503, 0.5318, 0.9631], ["O", 0.3468, 0.8265, 0.7244], ["O", 0.1929, 0.3428, 0.9619], ["O", 0.9996, 0.1858, 0.7231], ["O", 0.3428, 0.1853, 0.9622], ["Mg", 0.3374, 0.0974, 0.8805], ["O", 0.5349, 0.5657, 0.8089], ["Mg", 0.1397, 0.2999, 0.758], ["O", 0.5, 0.6608, 0.72], ["O", 0.6728, 0.8412, 0.9586], ["Mg", 0.519, 0.9763, 0.7618], ["O", 0.1679, 0.3357, 0.6701], ["O", 0.6665, 0.0026, 0.7232], ["O", 0.7379, 0.8144, 0.9028], ["O", 0.7545, 0.5811, 0.8521], ["O", 0.8576, 0.6851, 0.9606], ["Hf", 0.658, 0.3368, 0.7569], ["O", 0.3164, 0.3188, 0.7225], ["O", 0.0416, 0.7731, 0.8415], ["Mg", 0.8323, 0.4964, 0.6977], ["O", 0.9311, 0.7036, 0.9027], ["Hf", 0.8368, 1.0, 0.9289], ["Mg", 0.9924, 0.8378, 0.701], ["O", 0.8035, 0.3766, 0.9088], ["Mg", 0.8444, 0.1804, 0.7508], ["Mg", 0.3293, 0.9964, 0.6968], ["Mg", 0.7717, 0.5284, 0.9281], ["O", 0.0007, 0.5011, 0.6715], ["O", 0.1789, 0.508, 0.7222], ["Mg", 0.4892, 0.162, 0.8214], ["O", 0.8429, 0.0232, 0.7812], ["O", 0.2689, 0.4686, 0.7827], ["Hf", 0.1265, 0.4744, 0.8141], ["Mg", 0.6757, 0.6534, 0.7002], ["O", 0.8155, 0.325, 0.724], ["O", 0.5052, 0.0139, 0.9605], ["O", 0.5713, 0.489, 0.9113], ["O", 0.7421, 0.09, 0.9023], ["O", 0.9944, 0.996, 0.9012], ["O", 0.1707, 0.6165, 0.9008], ["Hf", 0.9855, 0.6831, 0.7688], ["O", 0.179, 0.0053, 0.7219], ["O", 0.002, 0.0026, 0.6709], ["O", 0.338, 0.6669, 0.6703], ["O", 0.5098, 0.6465, 0.8679], ["Mg", 0.8016, 0.4436, 0.8346], ["O", 0.9731, 0.3074, 0.7883], ["Hf", 0.5444, 0.9871, 0.876], ["O", 0.1684, 0.8301, 0.6716], ["Mg", 0.1565, 0.1554, 0.6983], ["Mg", 0.5472, 0.4758, 0.8651], ["O", 0.6621, 0.3277, 0.6706], ["O", 0.6943, 0.2333, 0.8393], ["Mg", 0.0459, 0.6491, 0.8752], ["Mg", 0.8449, 0.0081, 0.6975], ["O", 0.8171, 0.8357, 0.7192], ["O", 0.7906, 0.8316, 0.8292], ["O", 0.1693, 0.16, 0.7832], ["Mg", 0.1598, 0.6685, 0.6998], ["O", 0.1728, 0.8326, 0.9639], ["Mg", 0.3663, 0.3661, 0.8085], ["O", 0.4672, 0.8211, 0.9052], ["O", 0.8326, 0.6614, 0.6714], ["O", 0.8479, 0.7642, 0.777], ["O", 0.9881, 0.4745, 0.8479], ["O", 0.1417, 0.6455, 0.7851], ["O", 0.0053, 0.4949, 0.9625], ["O", 0.8018, 0.4971, 0.7879], ["O", 0.5217, 0.7996, 0.7771], ["O", 0.5187, 0.1317, 0.9019], ["Hf", 0.6732, 0.2019, 0.9338], ["O", 0.4988, 0.4948, 0.6708], ["Hf", 0.1395, 0.4752, 0.9334], ["Mg", 0.7169, 0.8328, 0.7578], ["O", 0.8224, 0.156, 0.9605], ["Hf", 0.7888, 0.1369, 0.8153], ["Hf", 0.8981, 0.8149, 0.8659], ["O", 0.3219, 0.6669, 0.9603], ["Mg", 0.3176, 0.6518, 0.7604], ["O", 0.4988, 0.9962, 0.6707], ["Hf", 0.2924, 0.0889, 0.7618], ["Hf", 0.3298, 0.4853, 0.7004], ["Mg", 0.3029, 0.5829, 0.8739], ["Hf", 0.5095, 0.8358, 0.6994], ["O", 0.2217, 0.9212, 0.9075], ["O", 0.4744, 0.2808, 0.78], ["O", 0.9946, 0.6672, 0.7237], ["Mg", 0.9933, 0.3387, 0.6977], ["O", 0.6673, 0.3515, 0.9623], ["Mg", 0.6652, 0.1695, 0.6965], ["O", 0.0393, 0.2952, 0.9047], ["O", 0.4292, 0.2834, 0.8439], ["O", 0.8314, 0.1669, 0.6708], ["Mg", 0.7344, 0.6333, 0.8099], ["Hf", 0.1095, 0.2051, 0.8713], ["Mg", 0.2423, 0.8412, 0.8195], ["O", 0.4919, 0.1584, 0.726], ["O", 0.6804, 0.1674, 0.7765], ["Hf", 0.0511, 0.866, 0.9325], ["O", 0.3864, 0.9873, 0.8503], ["O", 0.9263, 0.1811, 0.8489], ["Mg", 0.4935, 0.32, 0.6978], ["O", 0.3333, 0.5039, 0.9139], ["O", 0.1164, 0.8952, 0.7815], ["O", 0.3339, 0.1651, 0.6706], ["O", 0.6636, 0.8362, 0.6692], ["O", 0.0635, 0.0278, 0.8438], ["Hf", 0.9831, 0.9649, 0.8007], ["Mg", 0.3329, 0.8468, 0.9351], ["Hf", 0.5425, 0.6801, 0.9213], ["O", 0.2172, 0.391, 0.8453], ["O", 0.2757, 0.2266, 0.8981], ["O", 0.3822, 0.9976, 0.7877], ["Hf", 0.3744, 0.3489, 0.9344]]}, "structure_after_r2scan": {"lattice_angstrom": [[9.228, 5.328, 0.0], [-9.228, 5.328, 0.0], [0.0, 0.0, 43.306]], "sites_fractional": [["Si", 0.9985, 0.4977, 0.6336], ["Si", 0.165, 0.8302, 0.6338], ["Si", 0.9992, 0.9977, 0.6332], ["Si", 0.1648, 0.3308, 0.6321], ["Si", 0.3323, 0.6644, 0.632], ["Si", 0.3322, 0.1646, 0.6329], ["Si", 0.4997, 0.4971, 0.6326], ["Si", 0.6663, 0.832, 0.6317], ["Si", 0.4985, 0.9977, 0.6321], ["Si", 0.6648, 0.3303, 0.6329], ["Si", 0.8325, 0.6637, 0.6337], ["Si", 0.8319, 0.1642, 0.6331], ["C", 0.1653, 0.6643, 0.6188], ["C", 0.3316, 0.9975, 0.6187], ["C", 0.1657, 0.1647, 0.6185], ["C", 0.3329, 0.498, 0.6185], ["C", 0.4986, 0.8314, 0.618], ["C", 0.499, 0.3312, 0.6184], ["C", 0.6661, 0.6645, 0.6187], ["C", 0.8333, 0.9988, 0.6184], ["C", 0.6654, 0.1642, 0.6184], ["C", 0.8323, 0.4976, 0.6188], ["C", 0.9991, 0.8309, 0.6191], ["C", 0.9985, 0.3316, 0.6187], ["Si", 0.1661, 0.6662, 0.5749], ["Si", 0.3328, 0.9994, 0.5749], ["Si", 0.1664, 0.1662, 0.5748], ["Si", 0.3333, 0.4996, 0.5746], ["Si", 0.4996, 0.8331, 0.5744], ["Si", 0.4998, 0.3329, 0.5747], ["Si", 0.6668, 0.6661, 0.5748], ["Si", 0.8336, 1.0, 0.5747], ["Si", 0.6665, 0.1663, 0.5747], ["Si", 0.8332, 0.4996, 0.575], ["Si", 0.9998, 0.8328, 0.5751], ["Si", 0.9995, 0.333, 0.5748], ["C", 0.1667, 0.5, 0.5602], ["C", 0.3333, 0.8333, 0.5602], ["C", 0.1667, 1.0, 0.5602], ["C", 0.3333, 0.3333, 0.5602], ["C", 0.5, 0.6667, 0.5602], ["C", 0.5, 0.1667, 0.5602], ["C", 0.6667, 0.5, 0.5602], ["C", 0.8333, 0.8333, 0.5602], ["C", 0.6667, 1.0, 0.5602], ["C", 0.8333, 0.3333, 0.5602], ["C", 0.0, 0.6667, 0.5602], ["C", 0.0, 0.1667, 0.5602], ["Si", 0.1667, 0.5, 0.5165], ["Si", 0.3333, 0.8333, 0.5165], ["Si", 0.1667, 1.0, 0.5165], ["Si", 0.3333, 0.3333, 0.5165], ["Si", 0.5, 0.6667, 0.5165], ["Si", 0.5, 0.1667, 0.5165], ["Si", 0.6667, 0.5, 0.5165], ["Si", 0.8333, 0.8333, 0.5165], ["Si", 0.6667, 1.0, 0.5165], ["Si", 0.8333, 0.3333, 0.5165], ["Si", 0.0, 0.6667, 0.5165], ["Si", 0.0, 0.1667, 0.5165], ["C", 0.1667, 0.6667, 0.502], ["C", 0.3333, 0.0, 0.502], ["C", 0.1667, 0.1667, 0.502], ["C", 0.3333, 0.5, 0.502], ["C", 0.5, 0.8333, 0.502], ["C", 0.5, 0.3333, 0.502], ["C", 0.6667, 0.6667, 0.502], ["C", 0.8333, 0.0, 0.502], ["C", 0.6667, 0.1667, 0.502], ["C", 0.8333, 0.5, 0.502], ["C", 0.0, 0.8333, 0.502], ["C", 0.0, 0.3333, 0.502], ["Si", 0.1667, 0.6667, 0.4584], ["Si", 0.3333, 0.0, 0.4584], ["Si", 0.1667, 0.1667, 0.4584], ["Si", 0.3333, 0.5, 0.4584], ["Si", 0.5, 0.8333, 0.4584], ["Si", 0.5, 0.3333, 0.4584], ["Si", 0.6667, 0.6667, 0.4584], ["Si", 0.8333, 0.0, 0.4584], ["Si", 0.6667, 0.1667, 0.4584], ["Si", 0.8333, 0.5, 0.4584], ["Si", 0.0, 0.8333, 0.4584], ["Si", 0.0, 0.3333, 0.4584], ["C", 1.0, 0.5, 0.444], ["C", 0.1667, 0.8333, 0.444], ["C", 0.0, 0.0, 0.444], ["C", 0.1667, 0.3333, 0.444], ["C", 0.3333, 0.6667, 0.444], ["C", 0.3333, 0.1667, 0.444], ["C", 0.5, 0.5, 0.444], ["C", 0.6667, 0.8333, 0.444], ["C", 0.5, 1.0, 0.444], ["C", 0.6667, 0.3333, 0.444], ["C", 0.8333, 0.6667, 0.444], ["C", 0.8333, 0.1667, 0.444], ["Si", 1.0, 0.5, 0.4002], ["Si", 0.1667, 0.8333, 0.4002], ["Si", 0.0, 0.0, 0.4002], ["Si", 0.1667, 0.3333, 0.4002], ["Si", 0.3333, 0.6667, 0.4002], ["Si", 0.3333, 0.1667, 0.4002], ["Si", 0.5, 0.5, 0.4002], ["Si", 0.6667, 0.8333, 0.4002], ["Si", 0.5, 1.0, 0.4002], ["Si", 0.6667, 0.3333, 0.4002], ["Si", 0.8333, 0.6667, 0.4002], ["Si", 0.8333, 0.1667, 0.4002], ["C", 0.1667, 0.6667, 0.3857], ["C", 0.3333, 0.0, 0.3857], ["C", 0.1667, 0.1667, 0.3857], ["C", 0.3333, 0.5, 0.3857], ["C", 0.5, 0.8333, 0.3857], ["C", 0.5, 0.3333, 0.3857], ["C", 0.6667, 0.6667, 0.3857], ["C", 0.8333, 0.0, 0.3857], ["C", 0.6667, 0.1667, 0.3857], ["C", 0.8333, 0.5, 0.3857], ["C", 0.0, 0.8333, 0.3857], ["C", 0.0, 0.3333, 0.3857], ["H", 0.1667, 0.6667, 0.361], ["H", 0.3333, 0.0, 0.361], ["H", 0.1667, 0.1667, 0.361], ["H", 0.3333, 0.5, 0.361], ["H", 0.5, 0.8333, 0.361], ["H", 0.5, 0.3333, 0.361], ["H", 0.6667, 0.6667, 0.361], ["H", 0.8333, 0.0, 0.361], ["H", 0.6667, 0.1667, 0.361], ["H", 0.8333, 0.5, 0.361], ["H", 0.0, 0.8333, 0.361], ["H", 0.0, 0.3333, 0.361], ["Si", 0.0, 0.5, 0.0003], ["Si", 0.1678, 0.8336, 0.002], ["Si", 0.9992, 0.0001, 0.0001], ["Si", 0.1709, 0.3337, 0.0004], ["Si", 0.3297, 0.6662, 0.9987], ["Si", 0.3353, 0.169, 0.0002], ["Si", 0.5016, 0.5081, 0.0008], ["Si", 0.666, 0.8344, 0.9982], ["Si", 0.5004, 0.0026, 0.999], ["Si", 0.6667, 0.3391, 0.0005], ["Si", 0.8383, 0.6703, 0.9988], ["Si", 0.8324, 0.1662, 0.9994], ["C", 0.1661, 0.6662, 0.0151], ["C", 0.3354, 0.0023, 0.0146], ["C", 0.1664, 0.1657, 0.0143], ["C", 0.3331, 0.5027, 0.0149], ["C", 0.4994, 0.8338, 0.0129], ["C", 0.5004, 0.3382, 0.0146], ["C", 0.6709, 0.6715, 0.0137], ["C", 0.8321, 0.0001, 0.0137], ["C", 0.6674, 0.1698, 0.0138], ["C", 0.8347, 0.5027, 0.0144], ["C", 0.0013, 0.8358, 0.0148], ["C", 0.0008, 0.3318, 0.0138], ["Si", 0.1667, 0.6662, 0.0582], ["Si", 0.334, 0.0006, 0.0581], ["Si", 0.1664, 0.1662, 0.058], ["Si", 0.3331, 0.5007, 0.0581], ["Si", 0.4997, 0.833, 0.0573], ["Si", 0.5, 0.3343, 0.0581], ["Si", 0.6677, 0.6678, 0.0576], ["Si", 0.8328, 0.9997, 0.0577], ["Si", 0.6667, 0.1671, 0.0577], ["Si", 0.8336, 0.5007, 0.0579], ["Si", 0.9998, 0.8336, 0.0582], ["Si", 0.0, 0.3327, 0.0578], ["C", 0.1667, 0.5, 0.0726], ["C", 0.3333, 0.8333, 0.0726], ["C", 0.1667, 1.0, 0.0726], ["C", 0.3333, 0.3333, 0.0726], ["C", 0.5, 0.6667, 0.0726], ["C", 0.5, 0.1667, 0.0726], ["C", 0.6667, 0.5, 0.0726], ["C", 0.8333, 0.8333, 0.0726], ["C", 0.6667, 1.0, 0.0726], ["C", 0.8333, 0.3333, 0.0726], ["C", 0.0, 0.6667, 0.0726], ["C", 0.0, 0.1667, 0.0726], ["Si", 0.1667, 0.5, 0.1163], ["Si", 0.3333, 0.8333, 0.1163], ["Si", 0.1667, 1.0, 0.1163], ["Si", 0.3333, 0.3333, 0.1163], ["Si", 0.5, 0.6667, 0.1163], ["Si", 0.5, 0.1667, 0.1163], ["Si", 0.6667, 0.5, 0.1163], ["Si", 0.8333, 0.8333, 0.1163], ["Si", 0.6667, 1.0, 0.1163], ["Si", 0.8333, 0.3333, 0.1163], ["Si", 0.0, 0.6667, 0.1163], ["Si", 0.0, 0.1667, 0.1163], ["C", 0.1667, 0.6667, 0.1308], ["C", 0.3333, 0.0, 0.1308], ["C", 0.1667, 0.1667, 0.1308], ["C", 0.3333, 0.5, 0.1308], ["C", 0.5, 0.8333, 0.1308], ["C", 0.5, 0.3333, 0.1308], ["C", 0.6667, 0.6667, 0.1308], ["C", 0.8333, 0.0, 0.1308], ["C", 0.6667, 0.1667, 0.1308], ["C", 0.8333, 0.5, 0.1308], ["C", 0.0, 0.8333, 0.1308], ["C", 0.0, 0.3333, 0.1308], ["Si", 0.1667, 0.6667, 0.1744], ["Si", 0.3333, 0.0, 0.1744], ["Si", 0.1667, 0.1667, 0.1744], ["Si", 0.3333, 0.5, 0.1744], ["Si", 0.5, 0.8333, 0.1744], ["Si", 0.5, 0.3333, 0.1744], ["Si", 0.6667, 0.6667, 0.1744], ["Si", 0.8333, 0.0, 0.1744], ["Si", 0.6667, 0.1667, 0.1744], ["Si", 0.8333, 0.5, 0.1744], ["Si", 0.0, 0.8333, 0.1744], ["Si", 0.0, 0.3333, 0.1744], ["C", 1.0, 0.5, 0.1888], ["C", 0.1667, 0.8333, 0.1888], ["C", 0.0, 0.0, 0.1888], ["C", 0.1667, 0.3333, 0.1888], ["C", 0.3333, 0.6667, 0.1888], ["C", 0.3333, 0.1667, 0.1888], ["C", 0.5, 0.5, 0.1888], ["C", 0.6667, 0.8333, 0.1888], ["C", 0.5, 1.0, 0.1888], ["C", 0.6667, 0.3333, 0.1888], ["C", 0.8333, 0.6667, 0.1888], ["C", 0.8333, 0.1667, 0.1888], ["Si", 1.0, 0.5, 0.2326], ["Si", 0.1667, 0.8333, 0.2326], ["Si", 0.0, 0.0, 0.2326], ["Si", 0.1667, 0.3333, 0.2326], ["Si", 0.3333, 0.6667, 0.2326], ["Si", 0.3333, 0.1667, 0.2326], ["Si", 0.5, 0.5, 0.2326], ["Si", 0.6667, 0.8333, 0.2326], ["Si", 0.5, 1.0, 0.2326], ["Si", 0.6667, 0.3333, 0.2326], ["Si", 0.8333, 0.6667, 0.2326], ["Si", 0.8333, 0.1667, 0.2326], ["C", 0.1667, 0.6667, 0.2471], ["C", 0.3333, 0.0, 0.2471], ["C", 0.1667, 0.1667, 0.2471], ["C", 0.3333, 0.5, 0.2471], ["C", 0.5, 0.8333, 0.2471], ["C", 0.5, 0.3333, 0.2471], ["C", 0.6667, 0.6667, 0.2471], ["C", 0.8333, 0.0, 0.2471], ["C", 0.6667, 0.1667, 0.2471], ["C", 0.8333, 0.5, 0.2471], ["C", 0.0, 0.8333, 0.2471], ["C", 0.0, 0.3333, 0.2471], ["H", 0.1667, 0.6667, 0.2718], ["H", 0.3333, 0.0, 0.2718], ["H", 0.1667, 0.1667, 0.2718], ["H", 0.3333, 0.5, 0.2718], ["H", 0.5, 0.8333, 0.2718], ["H", 0.5, 0.3333, 0.2718], ["H", 0.6667, 0.6667, 0.2718], ["H", 0.8333, 0.0, 0.2718], ["H", 0.6667, 0.1667, 0.2718], ["H", 0.8333, 0.5, 0.2718], ["H", 0.0, 0.8333, 0.2718], ["H", 0.0, 0.3333, 0.2718], ["Hf", 0.5181, 0.7203, 0.825], ["Mg", 0.8746, 0.2827, 0.8791], ["O", 0.6193, 0.9378, 0.8368], ["O", 0.3072, 0.6707, 0.8328], ["O", 0.6583, 0.4687, 0.7237], ["O", 0.9882, 0.9909, 0.9615], ["O", 0.4998, 0.5259, 0.9632], ["O", 0.3458, 0.8247, 0.7247], ["O", 0.1887, 0.3378, 0.9624], ["O", 0.9967, 0.1799, 0.7234], ["O", 0.3414, 0.1823, 0.9628], ["Mg", 0.3333, 0.0894, 0.8807], ["O", 0.5301, 0.5514, 0.8106], ["Mg", 0.1342, 0.2881, 0.7589], ["O", 0.4988, 0.6574, 0.7202], ["O", 0.6689, 0.8383, 0.9591], ["Mg", 0.513, 0.9642, 0.7623], ["O", 0.1655, 0.3328, 0.6705], ["O", 0.6643, 0.997, 0.7234], ["O", 0.7349, 0.8051, 0.904], ["O", 0.7512, 0.5666, 0.8528], ["O", 0.8556, 0.6797, 0.9612], ["Hf", 0.6522, 0.3265, 0.7569], ["O", 0.314, 0.3154, 0.7228], ["O", 0.0358, 0.7604, 0.8419], ["Mg", 0.8296, 0.4916, 0.6979], ["O", 0.9263, 0.6937, 0.9032], ["Hf", 0.8346, 0.9946, 0.929], ["Mg", 0.991, 0.8327, 0.7012], ["O", 0.8032, 0.3687, 0.9092], ["Mg", 0.8392, 0.1703, 0.7513], ["Mg", 0.3281, 0.9943, 0.6966], ["Mg", 0.7676, 0.5205, 0.9285], ["O", 0.9985, 0.4973, 0.6718], ["O", 0.1778, 0.5059, 0.7226], ["Mg", 0.4806, 0.1485, 0.8218], ["O", 0.8363, 0.0094, 0.7816], ["O", 0.2647, 0.4575, 0.7832], ["Hf", 0.1201, 0.461, 0.8147], ["Mg", 0.6738, 0.6483, 0.7004], ["O", 0.8129, 0.3188, 0.7244], ["O", 0.5026, 0.01, 0.9611], ["O", 0.5656, 0.4796, 0.9117], ["O", 0.7338, 0.0786, 0.9028], ["O", 0.99, 0.9863, 0.9014], ["O", 0.1564, 0.5979, 0.8999], ["Hf", 0.9797, 0.6712, 0.769], ["O", 0.1758, 0.0, 0.7218], ["O", 0.9998, 0.999, 0.6711], ["O", 0.3359, 0.6644, 0.6706], ["O", 0.5058, 0.6374, 0.8688], ["Mg", 0.7896, 0.4242, 0.8343], ["O", 0.9684, 0.2931, 0.7887], ["Hf", 0.5375, 0.9774, 0.8763], ["O", 0.1665, 0.8274, 0.6718], ["Mg", 0.1549, 0.1518, 0.6984], ["Mg", 0.542, 0.4654, 0.8653], ["O", 0.6605, 0.3249, 0.6708], ["O", 0.6848, 0.2148, 0.8403], ["Mg", 0.0252, 0.6243, 0.8749], ["Mg", 0.8417, 0.002, 0.6976], ["O", 0.8155, 0.83, 0.7196], ["O", 0.7849, 0.8184, 0.8298], ["O", 0.165, 0.1481, 0.7838], ["Mg", 0.1582, 0.6654, 0.6999], ["O", 0.1704, 0.8311, 0.9644], ["Mg", 0.3621, 0.354, 0.8086], ["O", 0.4589, 0.8113, 0.9055], ["O", 0.831, 0.6583, 0.6716], ["O", 0.8415, 0.7504, 0.7777], ["O", 0.9761, 0.4557, 0.8473], ["O", 0.1344, 0.6331, 0.7858], ["O", 0.0025, 0.4909, 0.9629], ["O", 0.796, 0.4833, 0.7881], ["O", 0.5164, 0.7881, 0.7778], ["O", 0.5137, 0.1228, 0.9024], ["Hf", 0.6691, 0.1943, 0.9341], ["O", 0.4972, 0.4923, 0.6711], ["Hf", 0.1295, 0.4632, 0.9332], ["Mg", 0.7117, 0.82, 0.7581], ["O", 0.8196, 0.1512, 0.9608], ["Hf", 0.781, 0.121, 0.8158], ["Hf", 0.8949, 0.8045, 0.8663], ["O", 0.3173, 0.6624, 0.9605], ["Mg", 0.3112, 0.6408, 0.7613], ["O", 0.4973, 0.9934, 0.6708], ["Hf", 0.2865, 0.0763, 0.7622], ["Hf", 0.3273, 0.4812, 0.701], ["Mg", 0.2985, 0.5755, 0.8745], ["Hf", 0.5071, 0.8317, 0.6997], ["O", 0.218, 0.9147, 0.9083], ["O", 0.4687, 0.2675, 0.7805], ["O", 0.9924, 0.6613, 0.724], ["Mg", 0.9906, 0.3339, 0.6982], ["O", 0.6664, 0.3458, 0.9625], ["Mg", 0.663, 0.1653, 0.6965], ["O", 0.0291, 0.2763, 0.9058], ["O", 0.4218, 0.2704, 0.8445], ["O", 0.8297, 0.1638, 0.6711], ["Mg", 0.7297, 0.6205, 0.8107], ["Hf", 0.1038, 0.1929, 0.8717], ["Mg", 0.2365, 0.826, 0.8207], ["O", 0.4892, 0.1534, 0.7255], ["O", 0.6742, 0.157, 0.7769], ["Hf", 0.0461, 0.8583, 0.9327], ["O", 0.3791, 0.9755, 0.8507], ["O", 0.9184, 0.1652, 0.8492], ["Mg", 0.4914, 0.3166, 0.698], ["O", 0.3269, 0.4968, 0.9146], ["O", 0.11, 0.8829, 0.7811], ["O", 0.3317, 0.1627, 0.6708], ["O", 0.663, 0.8345, 0.6696], ["O", 0.0592, 0.0158, 0.844], ["Hf", 0.9776, 0.952, 0.801], ["Mg", 0.3303, 0.844, 0.936], ["Hf", 0.5375, 0.673, 0.9218], ["O", 0.2098, 0.3808, 0.8464], ["O", 0.27, 0.2178, 0.8985], ["O", 0.3755, 0.9847, 0.7882], ["Hf", 0.369, 0.3423, 0.9345]]}, "definitions": "The barrier for holes is the channel's valence edge less the insulator's, and that for electrons is the insulator's conduction edge less the channel's. By our own rule, the glass's valence edge passes over one filled level for every 20 anions, which in oxides usually puts it 0.2 to 0.7 eV under the highest, and with nitrogen can put it further. Its conduction edge passes over up to as many empty levels that are spread over fewer than ten atoms.", "notes_on_the_results": {"known_limit": "Against 12 measured cases on GaN and SiC, ten of this method's conduction edges were within about 0.8 eV, as often high as low. MgO's was about 3 eV too low, and that of an oxide of Al and Ti 1.5 eV too high. So a change in the barrier for electrons between insulators was no better than predicting none. "}, "run_times": ["r²SCAN and HSE06 on the channel's crystal (8 atoms): 8 s on 16 vCPUs (Intel Xeon).", "melt, quench and vibrations of the glass with PET-MAD, 6 runs (113 atoms): 3,678 to 3,972 s each on 4 vCPUs (AMD EPYC).", "r²SCAN relaxation of the glass in the DFT code, 6 runs (113 atoms): 161 to 482 s each on 16 vCPUs (AMD EPYC, Intel Xeon).", "levels of the glass in the DFT code, once with HSE06 and twice with dielectric-dependent PBE0, 6 runs (113 atoms): 420 to 601 s each on 16 vCPUs (AMD EPYC).", "melt and quench of the insulator on the channel with PET-MAD, 10 runs (288 atoms): 984 to 3,039 s each on 16 vCPUs (AMD EPYC).", "r²SCAN relaxation of the stack in the DFT code, 10 runs (384 atoms): 205 to 358 s each on 16 vCPUs (AMD EPYC, Intel Xeon)."]}